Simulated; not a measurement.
{"formula": "NdCoAl4", "space_group": "Pmma", "property": "plasma frequency and Fermi velocity", "method": {"name": "r²SCAN", "program": "Our DFT code and BoltzTraP2 26.3.1", "known_error": "In our tests on 28 metals, its plasma frequencies missed the measured ones by 13% in the median and were mostly too high, most of all in the magnets Fe and FeSn, at 1.7 and 2.6 times the measured."}, "notes": ["BoltzTraP2 interpolated the bands from 2970 irreducible k-points. The sums over the Fermi surface are at 300 K, without spin–orbit coupling. The plasma frequency is Drude's, unscreened. All electrons are taken to have one mean free path λ, which isn't calculated. Correlations that make electrons heavier are left out.", "The remaining notes are on the crystal's structure and ground state.", "Nd is calculated as trivalent, with its 4f electrons held in the core, so their moment and levels are left out. Its PAW file is pslibrary's, regenerated with an added f projector that was set by agreement with VASP."], "caution": "The crystal's structure or ground state is in some doubt; see the notes after the results.", "structure": {"cell": {"a": 7.644, "b": 4.011, "c": 6.858}, "sites": [["Nd", "2e", 0.25, 0, 0.3849], ["Co", "2e", 0.25, 0, 0.8174], ["Al", "2a", 0, 0, 0], ["Al", "2f", 0.25, 0.5, 0.0413], ["Al", "4j", 0.0712, 0.5, 0.7025]], "relaxed_in": "r²SCAN", "starting_structure": "a calculated one from the Materials Project"}, "values": {"plasma_frequency_eV": 1.99, "rms_fermi_velocity_1e5_m_per_s": 3.27, "resistivity_times_mean_free_path_1e-16_ohm_m2": 47.6, "lowest_plasma_frequency_eV": 1.83, "highest_plasma_frequency_eV": 2.07, "resistivity_times_mean_free_path_along_best_axis_1e-16_ohm_m2": 43.0, "resistivity_times_mean_free_path_along_worst_axis_1e-16_ohm_m2": 53.7}, "ground_state": {"method": "r²SCAN", "program": "our DFT code", "energy_above_hull_meV_per_atom": 0, "magnetic_order_without_4f_moments": "none"}, "notes_on_the_results": {"notes": ["The plasma frequency is 2.07 eV along a, 2.05 along c and 1.83 along b, with a root mean square of 1.99. On their own k-mesh, these sums have 0.25 states per eV and atom at the Fermi level.", "The resistivity times λ is 43.0 × 10⁻¹⁶ Ω m² along a, 47.2 along c and 53.7 along b, with a harmonic mean of 47.6.", "The remaining notes are on the crystal's structure and ground state.", "Learned potentials relaxed some other structures of this formula and put them higher, and DFT didn't calculate them, so one may still be lower."]}, "run_times": {"this_property": ["Our DFT code, r²SCAN single point with band energies, 10 runs (12 atoms, 224 k-points): from 8 s (bands at 75 k-points) to 36 s (bands at 1,485 k-points) on 16 vCPUs (AMD EPYC), summing to 2.7 min.", "BoltzTraP2, band interpolation and Boltzmann transport, 5 runs (12 atoms, 8 bands): from 5 s (75 irreducible k-points) to 70 s (2,970 irreducible k-points) on 4 vCPUs (AMD EPYC), summing to 96 s.", "Together these used 50 vCPU-minutes."]}}